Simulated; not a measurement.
{"material": "Fm-3m Ir₂P(100) on P-31m Ta₂N(0001)", "family": "joints between two conductors", "design": {"substrate": "Ta2N", "film": "Ir2P", "fit": 1}, "method": "One abrupt interface between two stoichiometric slabs in vacuum, at 0 K, with the film strained to the substrate. Indices are on the axes of each space group's standard setting. Each crystal was relaxed beforehand in r²SCAN+rVV10 in VASP. The learned potential PET-MAD ranked its faces and endings, and with D3 chose the arrangement, and but for magnetic metals and some other magnets set the film's thinning and inner displacements and each slab's far face, which DFT holds as they are. r²SCAN+rVV10 in our DFT code (PAW, 480 eV, dipole correction) relaxed up to 6 Å on each side of the interface, and the same atoms of each slab alone, for up to three pairs of endings. The values are those of the pair with the highest work of separation less the cost of its two cuts, which is the potential's less what the bare slabs gain in DFT.", "check_against_measurements": {"summary": "The works were compared with published values for 30 pairs. The 6 pairs of solid elements, whose values rest on estimated surface energies, were 0.27 J/m² off (root mean square), but the 24 of a metal on a carbide, nitride or boride, mostly measured as liquid drops and then raised by 28% (the median by which the solid metals' calculated surface energies exceed their liquids' measured surface tensions), were 1.3 J/m² too high on average, and their differences hardly beat predicting none (1.15 against 1.26 J/m²). The work functions of 41 faces, nearly all of elements, were 0.31 eV off, and 0.11 eV too low on average. Works between other compounds, and the distance, are unchecked. About a fifth of the library was added after this comparison: most of its magnets, ordered alloys and semimetals, every crystal of over 24 atoms, and those with Pr, Nd or a noble gas.", "properties": {"work of separation": {"bar": "missed, with an error in a change of 1.18 J/m², against a bar of 0.45 and 1.44 for predicting no change", "least_change_taken_as_resolved": "1.45 J/m²"}, "contact potential": {"bar": "missed, with an error in a change of 0.41 eV, against a bar of 0.30 and 0.82 for predicting no change", "least_change_taken_as_resolved": "0.45 eV"}}}, "warnings": ["Nothing tests how far the two crystals would react in time, or whether this interface could be grown. Other faces, endings or oxygen contents can give very different values."], "substrate": {"formula": "Ta2N", "space_group": "P-31m", "lattice_lengths_A": [5.279, 5.279, 4.923], "face": "(0001)", "cells_in_the_ending": 1, "outer_planes_before_relaxing": "Ta₃, N at 1.2 Å, Ta₃ at 2.4 Å", "on_the_relaxed_bare_face": "each element's outermost atom lies at a depth of 0.0 Å for Ta and 1.1 Å for N", "bare_work_function_eV": 4.92}, "film": {"formula": "Ir2P", "space_group": "Fm-3m", "lattice_lengths_A": [5.531, 5.531, 5.531], "face": "(100)", "cells_in_the_ending": 1, "outer_planes_before_relaxing": "Ir₂, P at 1.4 Å, Ir₂ at 2.8 Å", "on_the_relaxed_bare_face": "each element's outermost atom lies at a depth of 0.0 Å for Ir and 1.2 Å for P", "note": "The lattice lengths are the unstrained crystal's, and the bare levels the strained film's.", "bare_work_function_eV": 5.31}, "fit": "5 cells of Ir₂P(100) on 3 of Ta₂N(0001), with [001] along [11-20], in 72.4 Å² and 156 atoms; the film is strained by −0.8% and −4.5% in the plane and +1.0% along its normal", "values": {"work_of_separation_J_per_m2": 6.93, "shortest_distance_across_A": 2.55, "contact_potential_eV": 0.39}, "standard_errors": {}, "definitions": {"work_of_separation_J_per_m2": "The energy to part the interface into two relaxed slabs, with the film still strained.", "shortest_distance_across_A": "The shortest distance between an atom of the substrate and one of the film.", "contact_potential_eV": "The film's work function less the substrate's, on the bare faces that join."}, "search": ["the learned potential PET-MAD, with D3's dispersion, relaxed 48 placings of 6 pairs of endings, and has a work of separation of 7.47 J/m² for this one", "Ta₂N ends, before relaxing and in one cell of its face, in Ta₃, N at 1.2 Å, Ta₃ at 2.4 Å", "Ir₂P ends, before relaxing and in one cell of its face, in Ir₂, P at 1.4 Å, Ir₂ at 2.8 Å"], "other_endings": [], "bonding": "shortest distance across 2.55 Å (Ir–Ta, the film's atom first); contacts within 1.17 times their covalent radii and 0.7 Å of both atoms' shortest: Ir–Ta 41.4 per nm² at 2.55–3.15 Å", "structure": {"cell_A": [[5.279, 0.0, 0.0], [-2.64, 13.716, 0.0], [0.0, 0.0, 40.96]], "symbols": "N N Ta Ta Ta N Ta Ta Ta N N Ta Ta Ta N Ta Ta Ta N N Ta Ta Ta N Ta Ta Ta N N Ta Ta Ta N Ta Ta Ta N N Ta Ta Ta N Ta Ta Ta N N Ta Ta Ta N Ta Ta Ta N N Ta Ta Ta N Ta Ta Ta N N Ta Ta Ta N Ta Ta Ta N N Ta Ta Ta N Ta Ta Ta P Ir Ir P Ir Ir P Ir Ir P Ir Ir P Ir Ir P Ir Ir P Ir Ir P Ir Ir P Ir Ir P Ir Ir P Ir Ir P Ir Ir P Ir Ir P Ir Ir P Ir Ir P Ir Ir P Ir Ir P Ir Ir P Ir Ir P Ir Ir P Ir Ir P Ir Ir P Ir Ir P Ir Ir P Ir Ir", "substrate_atoms": 81, "positions_from_the_learned_potential_A": [[2.64, 1.53, 6.57], [0.0, 3.05, 6.56], [-0.84, 4.57, 7.51], [4.38, 1.56, 7.51], [1.74, 3.02, 7.51], [0.0, 0.0, 8.74], [0.88, 4.57, 9.93], [3.52, 3.04, 9.93], [0.88, 1.53, 9.93], [2.64, 1.53, 11.17], [-0.0, 3.05, 11.17], [-0.88, 4.57, 12.42], [4.4, 1.52, 12.42], [1.76, 3.05, 12.42], [0.0, 0.0, 13.63], [0.87, 4.57, 14.83], [3.5, 3.04, 14.84], [0.88, 1.52, 14.85], [2.64, 1.52, 16.09], [-0.03, 3.04, 16.07], [4.35, 4.57, 17.29], [4.41, 1.51, 17.35], [1.72, 3.07, 17.3], [0.02, 0.03, 18.55], [0.8, 4.58, 19.77], [3.46, 3.03, 19.65], [0.79, 1.61, 19.94], [0.0, 6.1, 6.57], [2.64, 7.62, 6.56], [1.8, 9.14, 7.51], [1.74, 6.13, 7.51], [-0.9, 7.59, 7.51], [2.64, 4.58, 8.74], [3.52, 9.14, 9.93], [0.88, 7.62, 9.93], [3.52, 6.1, 9.93], [0.0, 6.1, 11.17], [2.64, 7.62, 11.17], [1.76, 9.14, 12.42], [1.76, 6.1, 12.42], [-0.88, 7.62, 12.42], [2.64, 4.57, 13.63], [-1.75, 9.15, 14.85], [0.88, 7.62, 14.84], [3.5, 6.1, 14.84], [-0.03, 6.1, 16.07], [2.64, 7.62, 16.09], [1.77, 9.12, 17.37], [1.72, 6.07, 17.29], [-0.87, 7.62, 17.36], [2.56, 4.58, 18.51], [3.48, 9.26, 19.71], [0.79, 7.56, 19.94], [3.45, 6.13, 19.65], [2.64, 10.67, 6.57], [0.0, 12.19, 6.56], [1.8, 0.0, 7.51], [-0.9, 10.71, 7.51], [1.74, 12.16, 7.51], [0.0, 9.15, 8.74], [0.88, 13.71, 9.93], [-1.76, 12.19, 9.93], [0.88, 10.67, 9.93], [2.64, 10.67, 11.17], [-0.0, 12.19, 11.17], [-0.88, 13.72, 12.42], [-0.88, 10.67, 12.42], [1.76, 12.19, 12.42], [-0.0, 9.14, 13.63], [0.89, 13.71, 14.86], [-1.75, 12.19, 14.85], [0.89, 10.66, 14.86], [2.65, 10.66, 16.11], [0.02, 12.2, 16.11], [1.77, 0.02, 17.37], [-0.84, 10.67, 17.34], [1.8, 12.18, 17.35], [0.02, 9.12, 18.55], [0.85, 13.64, 19.71], [-1.7, 12.29, 19.8], [0.92, 10.6, 19.79], [-1.7, 12.82, 34.4], [2.26, 0.47, 33.08], [-0.38, 11.45, 33.07], [-1.7, 10.08, 31.69], [-0.38, 11.45, 30.28], [2.26, 11.45, 30.28], [-1.7, 12.82, 28.9], [2.26, 11.45, 27.5], [-0.38, 11.45, 27.5], [-1.69, 10.07, 26.12], [-0.33, 11.46, 24.74], [2.26, 0.48, 24.75], [-1.64, 12.81, 23.37], [2.82, 11.12, 21.91], [0.18, 11.77, 21.91], [0.94, 4.59, 34.4], [2.26, 5.96, 33.08], [2.26, 3.22, 33.07], [0.94, 1.85, 31.69], [2.26, 3.22, 30.28], [-0.38, 3.22, 30.28], [0.94, 4.59, 28.9], [-0.38, 3.22, 27.5], [2.26, 3.22, 27.5], [0.93, 1.86, 26.11], [2.23, 3.23, 24.7], [2.23, 5.95, 24.7], [0.86, 4.59, 23.27], [-0.44, 3.1, 21.85], [2.17, 3.21, 21.85], [3.58, 1.85, 34.4], [-0.38, 3.22, 33.08], [4.9, 0.47, 33.07], [0.94, 12.82, 31.69], [4.9, 0.48, 30.28], [2.26, 0.48, 30.28], [3.58, 1.85, 28.9], [2.26, 0.48, 27.5], [4.9, 0.48, 27.5], [0.95, 12.83, 26.12], [4.9, 0.47, 24.73], [-0.4, 3.22, 24.7], [3.55, 1.83, 23.34], [2.16, 0.57, 21.91], [4.81, 0.2, 21.92], [0.94, 10.07, 34.4], [2.26, 11.45, 33.08], [2.26, 8.7, 33.07], [0.94, 7.33, 31.69], [2.26, 8.7, 30.28], [-0.38, 8.7, 30.28], [0.94, 10.08, 28.9], [-0.38, 8.71, 27.5], [2.26, 8.71, 27.5], [0.93, 7.32, 26.11], [2.26, 8.7, 24.75], [2.31, 11.44, 24.74], [1.0, 10.08, 23.37], [-0.47, 8.97, 21.91], [2.16, 8.6, 21.9], [3.58, 7.33, 34.4], [-0.38, 8.7, 33.08], [-0.38, 5.96, 33.07], [3.58, 4.59, 31.69], [-0.38, 5.96, 30.28], [2.26, 5.96, 30.28], [3.58, 7.33, 28.9], [2.26, 5.96, 27.5], [-0.38, 5.96, 27.5], [3.57, 4.59, 26.09], [-0.4, 5.96, 24.7], [-0.38, 8.71, 24.73], [3.55, 7.34, 23.33], [2.16, 5.96, 21.85], [-0.44, 6.08, 21.85]], "relaxed_positions_A": [[2.64, 1.53, 6.57], [0.0, 3.05, 6.56], [-0.84, 4.57, 7.51], [4.38, 1.56, 7.51], [1.74, 3.02, 7.51], [0.0, 0.0, 8.74], [0.88, 4.57, 9.93], [3.52, 3.04, 9.93], [0.88, 1.53, 9.93], [2.64, 1.53, 11.17], [-0.0, 3.05, 11.17], [-0.88, 4.57, 12.42], [4.4, 1.52, 12.42], [1.76, 3.05, 12.42], [0.0, 0.0, 13.63], [0.87, 4.57, 14.84], [3.52, 3.05, 14.83], [0.88, 1.52, 14.84], [2.65, 1.53, 16.09], [-0.02, 3.05, 16.07], [4.37, 4.57, 17.32], [4.42, 1.53, 17.33], [1.73, 3.06, 17.32], [0.02, 0.02, 18.52], [0.8, 4.58, 19.77], [3.42, 2.96, 19.67], [0.8, 1.58, 19.87], [0.0, 6.1, 6.57], [2.64, 7.62, 6.56], [1.8, 9.14, 7.51], [1.74, 6.13, 7.51], [-0.9, 7.59, 7.51], [2.64, 4.58, 8.74], [3.52, 9.14, 9.93], [0.88, 7.62, 9.93], [3.52, 6.1, 9.93], [0.0, 6.1, 11.17], [2.64, 7.62, 11.17], [1.76, 9.14, 12.42], [1.76, 6.1, 12.42], [-0.88, 7.62, 12.42], [2.64, 4.57, 13.63], [-1.75, 9.14, 14.85], [0.88, 7.62, 14.84], [3.52, 6.1, 14.83], [-0.02, 6.09, 16.07], [2.65, 7.61, 16.09], [1.78, 9.13, 17.34], [1.73, 6.08, 17.32], [-0.86, 7.62, 17.33], [2.6, 4.57, 18.55], [3.48, 9.28, 19.69], [0.81, 7.58, 19.87], [3.42, 6.19, 19.67], [2.64, 10.67, 6.57], [0.0, 12.19, 6.56], [1.8, 0.0, 7.51], [-0.9, 10.71, 7.51], [1.74, 12.16, 7.51], [0.0, 9.15, 8.74], [0.88, 13.71, 9.93], [-1.76, 12.19, 9.93], [0.88, 10.67, 9.93], [2.64, 10.67, 11.17], [-0.0, 12.19, 11.17], [-0.88, 13.72, 12.42], [-0.88, 10.67, 12.42], [1.76, 12.19, 12.42], [0.0, 9.14, 13.63], [0.89, 13.72, 14.85], [-1.74, 12.19, 14.84], [0.9, 10.67, 14.84], [2.66, 10.66, 16.09], [0.02, 12.2, 16.09], [1.78, 0.02, 17.34], [-0.84, 10.69, 17.33], [1.8, 12.18, 17.33], [0.02, 9.13, 18.52], [0.84, 13.58, 19.69], [-1.7, 12.27, 19.78], [0.94, 10.59, 19.79], [-1.73, 12.81, 34.43], [2.23, 0.46, 33.11], [-0.41, 11.44, 33.11], [-1.73, 10.07, 31.73], [-0.41, 11.44, 30.31], [2.23, 11.44, 30.31], [-1.73, 12.81, 28.93], [2.23, 11.44, 27.54], [-0.41, 11.44, 27.54], [-1.72, 10.07, 26.14], [-0.36, 11.46, 24.73], [2.23, 0.49, 24.75], [-1.7, 12.82, 23.38], [2.75, 11.11, 21.9], [0.11, 11.76, 21.9], [0.91, 4.58, 34.43], [2.23, 5.95, 33.11], [2.23, 3.21, 33.11], [0.91, 1.84, 31.73], [2.23, 3.21, 30.31], [-0.41, 3.21, 30.31], [0.91, 4.58, 28.93], [-0.41, 3.21, 27.54], [2.23, 3.21, 27.54], [0.91, 1.85, 26.13], [2.21, 3.22, 24.7], [2.21, 5.94, 24.71], [0.84, 4.58, 23.3], [-0.45, 3.12, 21.82], [2.15, 3.21, 21.87], [3.55, 1.83, 34.43], [-0.41, 3.21, 33.11], [4.87, 0.46, 33.11], [0.91, 12.81, 31.73], [4.87, 0.47, 30.31], [2.23, 0.46, 30.31], [3.55, 1.84, 28.93], [2.23, 0.47, 27.54], [4.87, 0.47, 27.54], [0.92, 12.81, 26.14], [4.87, 0.46, 24.74], [-0.43, 3.21, 24.71], [3.53, 1.83, 23.33], [2.11, 0.57, 21.9], [4.77, 0.25, 21.89], [0.91, 10.06, 34.43], [2.23, 11.44, 33.11], [2.23, 8.69, 33.11], [0.91, 7.32, 31.73], [2.23, 8.69, 30.31], [-0.41, 8.69, 30.31], [0.91, 10.07, 28.93], [-0.41, 8.7, 27.54], [2.23, 8.7, 27.54], [0.91, 7.31, 26.13], [2.23, 8.67, 24.75], [2.28, 11.41, 24.73], [0.94, 10.05, 23.38], [-0.51, 8.91, 21.9], [2.11, 8.59, 21.9], [3.55, 7.32, 34.43], [-0.41, 8.69, 33.11], [-0.41, 5.95, 33.11], [3.55, 4.58, 31.73], [-0.41, 5.95, 30.31], [2.23, 5.95, 30.31], [3.55, 7.32, 28.93], [2.23, 5.95, 27.54], [-0.41, 5.95, 27.54], [3.54, 4.58, 26.13], [-0.43, 5.96, 24.71], [-0.41, 8.71, 24.74], [3.53, 7.33, 23.34], [2.16, 5.95, 21.87], [-0.45, 6.05, 21.82]], "largest_force_eV_per_A": 0.046}, "run_times": ["structure search with the learned potential PET-MAD and D3 (156 atoms): 502 s on 16 vCPUs (AMD EPYC).", "r²SCAN+rVV10 relaxation of a slab in our DFT code, 3 runs (75 to 156 atoms): 249 to 731 s each on 16 vCPUs (Intel Xeon).", "r²SCAN+rVV10 single point of a slab in our DFT code, 3 runs (75 to 156 atoms): 79 to 423 s each on 16 vCPUs (Intel Xeon)."]}